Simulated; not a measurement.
{"formula": "SrMgSe2", "space_group": "R-3m", "property": "lattice thermal conductivity", "of": {"temperature_K": 600}, "method": {"name": "the phonons' Boltzmann equation with three-phonon, four-phonon and isotope scattering, and wave-like tunnelling between branches, on forces from r²SCAN+rVV10", "program": "The DFT code, phono3py 4.13 and FourPhonon 1.3, with our own scripts for the force constants", "known_error": "In our test of r²SCAN near 300 K on 7 crystals with such strongly damped phonons, it was typically a factor of 1.4 from the measured value, and mostly too low."}, "notes": ["Sr and Mg are ordered here on sites with like surroundings, over which a real sample may mix them at random. The conductivity is the ordered model's. Scattering by disorder is left out, so the disordered alloy's may be several times lower, above all where it mixes unlike masses.", "The conductivity is a mean over directions, for the perfect lattice as it is at 0 K, whether or not that survives to this temperature.", "The force constants were fitted to the forces in 108 randomly displaced supercells, with Born charges found by perturbation theory with r²SCAN.", "The strongest bonds set the cubic forces' share, which says little of a loosely held atom.", "The carriers' medians are weighted by the heat that each mode carries, and that of the free path needn't be the product of the other two. These medians follow whichever modes still carry the heat, so more scattering can raise them.", "Branches are counted from the lowest at each wavevector.", "The phonons' mesh has 3,249 wavevectors, and a listed mode's share of the heat is that of all its equivalent wavevectors together. The modes nearest Γ also stand for the longer waves that the mesh misses, so their shares, and those of the lowest frequencies, depend on the mesh. The four-phonon rates are sampled at random, so the lifetime and share of a mode that is scattered mostly that way can be far off.", "Tunnelling between branches is in the conductivity, and is left out of the shares of the heat and of the medians.", "Wavevectors q are in the reciprocal axes of the conventional cell.", "The remaining notes are on the crystal's structure and ground state.", "The gap in r²SCAN+rVV10 is typically 20 to 30% too narrow, by our tests."], "caution": "Some of these results are doubtful; see the notes after them.", "values": {"conductivity_W_per_m_K": 1.9, "conductivity_by_axis_W_per_m_K": {"a": 1.6, "b": 1.6, "c": 2.3}, "isotopically_pure_conductivity_W_per_m_K": 1.9, "conductivity_in_100_nm_grains_W_per_m_K": 1.6, "conductivity_by_axis_within_one_100_nm_grain_W_per_m_K": {"a": 1.5, "b": 1.5, "c": 1.9}, "frequency_below_which_heat_is_carried_in_100_nm_grains_cm-1": {"50%": 81, "90%": 144}, "percent_of_heat_by_the_lowest_three_branches_in_100_nm_grains": 63, "lattice_thermal_diffusivity_mm2_per_s": 1.1, "isochoric_heat_capacity_MJ_per_m3_K": 1.64, "heat_carriers": {"median_free_path_nm": 5.0, "median_speed_km_per_s": 2.2, "median_lifetime_ps": 2.3, "percent_of_heat_capacity_that_carries_half_the_heat": 4.3}, "frequency_below_which_heat_is_carried_cm-1": {"50%": 75, "90%": 140}, "percent_of_heat_by_frequency_cm-1": {"0 to 20": 7, "20 to 40": 18, "40 to 60": 14, "60 to 80": 16, "80 to 100": 11, "100 to 120": 10, "120 to 140": 13, "140 to 160": 5, "over 160": 5}, "percent_of_heat_by_branch": {"1": 23, "2": 20, "3": 24, "4": 7, "5": 10, "6": 6, "7 to 12": 9}, "modes_that_carry_the_most_heat": [{"branch": 3, "at": "q = (0, 0, 1/3)", "equivalent_wavevectors": 2, "frequency_cm-1": 26, "speed_km_per_s": 4.7, "lifetime_ps": 48, "percent_of_heat": 3.6}, {"branch": 3, "at": "q = (1/19, 0, 0)", "equivalent_wavevectors": 6, "frequency_cm-1": 22, "speed_km_per_s": 4.5, "lifetime_ps": 14, "percent_of_heat": 2.2}, {"branch": 2, "at": "q = (1/19, 0, 1/3)", "equivalent_wavevectors": 6, "frequency_cm-1": 19, "speed_km_per_s": 2.6, "lifetime_ps": 43, "percent_of_heat": 2.2}, {"branch": 1, "at": "q = (0, 1/19, 1/3)", "equivalent_wavevectors": 6, "frequency_cm-1": 19, "speed_km_per_s": 2.6, "lifetime_ps": 39, "percent_of_heat": 2.0}, {"branch": 3, "at": "q = (0, 1/19, 1/3)", "equivalent_wavevectors": 6, "frequency_cm-1": 35, "speed_km_per_s": 4.6, "lifetime_ps": 9.3, "percent_of_heat": 1.5}, {"branch": 1, "at": "q = (1/19, 1/19, 2/3)", "equivalent_wavevectors": 12, "frequency_cm-1": 36, "speed_km_per_s": 2.4, "lifetime_ps": 21, "percent_of_heat": 1.3}, {"branch": 2, "at": "q = (2/19, 0, 1/3)", "equivalent_wavevectors": 6, "frequency_cm-1": 29, "speed_km_per_s": 2.4, "lifetime_ps": 39, "percent_of_heat": 1.3}, {"branch": 1, "at": "q = (1/19, 0, 0)", "equivalent_wavevectors": 6, "frequency_cm-1": 12, "speed_km_per_s": 2.5, "lifetime_ps": 19, "percent_of_heat": 0.9}], "heat_capacity_weighted_anharmonic_linewidth_percent_of_frequency": 6.8, "that_linewidth_without_four_phonon_scattering_percent": 4.3, "cubic_forces_at_classical_thermal_displacements_percent_of_harmonic": 27, "four_phonon_percent_of_heat_carrying_phonons_scattering": 20, "tunnelling_percent_of_conductivity": 12}, "structure": {"cell": {"a": 4.136, "c": 20.3}, "sites": [["Sr", "3a", 0, 0, 0], ["Mg", "3b", 0, 0, 0.5], ["Se", "6c", 0, 0, 0.2391]], "relaxed_in": "r²SCAN+rVV10", "starting_structure": "a calculated one from the Alexandria database"}, "ground_state": {"method": "r²SCAN+rVV10", "program": "dft", "energy_above_hull_meV_per_atom": 56, "magnetic_order": "none"}, "notes_on_the_results": {"notes": ["The conductivity would be 28% higher without four-phonon scattering, and unchanged in the relaxation-time approximation.", "Our own correction for the longest sound waves, which phono3py's mesh samples poorly, gives 6% of the conductivity.", "The grains' walls are taken to scatter every phonon. The conductivity in grains includes 0.23 W/(m K) of tunnelling, which was calculated again with the walls' scattering added to the modes' widths. The values by axis within one grain include tunnelling.", "Tunnelling isn't calculated again for the mean values without four-phonon scattering and with one isotope of each element, but is held at 0.23 W/(m K).", "By the fitted force constants, the lowest optical mode at Γ is 118 cm⁻¹, moving the atoms mostly perpendicular to c, with 100% of its kinetic energy on Se; and the lowest mode of the waves that double the cell, at q = (0, 0, 3/2), is 58 cm⁻¹, moving the atoms mostly perpendicular to c, with 53% of its kinetic energy on Sr and 47% on Se. A mode can be low because its atoms are heavy, so these shares needn't show which atom is held most loosely.", "At 600 K its phonons are strongly damped. Heat then also shifts their frequencies, which is left out, and can change the value by a third or more.", "A separate calculation of its harmonic spectrum, by frozen waves, found no imaginary mode at its own wavevectors."]}, "run_times": {"this_property": ["Drawing of randomly displaced supercells: 1 s on 4 vCPUs (AMD EPYC).", "r²SCAN+rVV10 single point, 54 runs: from 5 s (24 atoms, 18 k-points) to 36 s (28 atoms, 12 k-points) on 16 vCPUs, summing to 10 min.", "r²SCAN+rVV10 single point, 58 runs: from 5 s (16 atoms, 2×2×2 k-mesh) to 31 s (24 atoms, 12 k-points) on 4 vCPUs, summing to 12 min.", "r²SCAN DFPT permittivity and Born charges with their ground state (4 atoms, 108 k-points, further k-points of its own for the field's response): 14 s on 4 vCPUs (AMD EPYC).", "phono3py and FourPhonon, phonon Boltzmann transport with three-phonon scattering and randomly sampled four-phonon processes, after a fit of force constants to given forces (4 atoms, 3,249 three-phonon q-points): 2.4 min on 16 vCPUs (Intel Xeon).", "Together these used 4.1 vCPU-hours."]}}